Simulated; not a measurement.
{"material": "amorphous Si₅₉Zn₂₃Y₁₁Na₇ oxide", "nominal_atomic_percent": {"Na": 2.68, "O": 61.69, "Si": 22.61, "Y": 4.21, "Zn": 8.81}, "how_its_cells_were_made": "The learned potential PET-MAD-S 1.6 cooled 6 melts of about 100 atoms (starting temperature 3800 to 4400 K) at 85 to 97 K/ps, with its pressure corrected to DFT's, to 45% of their starting temperature, and then to 300 K in a few ps. VASP, in r²SCAN+rVV10 without spin, then relaxed each glass's atoms and volume at 0 K. Springs kept the hot anions from pairing. So fast a quench leaves more disorder than a real glass has, and the composition may really crystallise or unmix.", "cells": 6, "density": {"method": "The volume that VASP's r²SCAN+rVV10 gave after the learned potential's quench.", "known_error": "It was 4% from the measured density (root mean square) in 45 oxide glasses and dense films.", "g_per_cm3": 3.18}, "thermal_conductivity": {"method": "Calculated by the harmonic theory of Allen and Feldman, in r²SCAN+rVV10 without spin, by our plane-wave PAW DFT code. That relaxed each cell's atoms again at its volume, to 0.003 eV/Å, and found its force constants by perturbation theory, at 500 eV and Γ. They were interpolated to 4×4×4 wavevectors, with the long-ranged forces of the Born charges. A mode's diffusivity sums its couplings to the others by the heat flux, and we gave that sum's delta function a Gaussian's standard deviation of 1.2 to 1.4 meV, which is four spacings of the lower half of the modes. The modes have Bose–Einstein statistics, and the structure is frozen at every temperature. Anharmonicity, the long free paths of sound waves, any electrons' heat and a film's interfaces are left out.", "known_error": "It usually reads low, and it failed its check on films. For about 55 bulk oxide glasses at room temperature, it gave a median 0.8 of the measured value, and 0.65 to 1.1 for eight in ten. About a quarter of those were measured as diffusivities, which we multiplied by our own heat capacities. For 19 oxide and nitride films the median was 0.8 too, but that range was 0.5 to 1.6, and it predicted the changes between one laboratory's films no better than assuming none. In–Zn and In–Ga–Zn oxides read 0.45 to 0.75, and no oxide of Hf or Zr could be checked. Other temperatures are nearly unchecked, and the cold values can be much lower still, as Si₃N₄'s was at 100 K.", "numerical_tests": "In tests on three to fourteen oxide cells each, other k-points, a higher cutoff or HSE06 moved the value at 300 K by under 2%. Twice the atoms moved Al₂O₃'s by 2%, and SiO₂'s by −1 ± 8%. VASP's force constants, with our own sum, agreed within 3% in two cells.", "at_300_k_w_per_m_k": 0.673, "its_standard_error_over_the_cells": 0.01, "by_cell_at_300_k_w_per_m_k": {"1": 0.652, "2": 0.667, "3": 0.645, "4": 0.681, "5": 0.729, "6": 0.662}, "thermal_diffusivity_at_300_k_mm2_per_s": 0.338, "by_temperature_w_per_m_k": {"100 K": 0.379, "150 K": 0.497, "200 K": 0.575, "250 K": 0.631, "300 K": 0.673, "400 K": 0.731, "500 K": 0.768, "600 K": 0.793}, "notes_on_the_results": {"cautions": ["Cell 6: It had an imaginary mode of 9.4 cm⁻¹ at Γ, and was pushed along that and relaxed again."]}}, "minimum_thermal_conductivity": {"method": "Cahill and Pohl's formula, for comparison, with the speeds of sound from Voigt's averages of VASP's r²SCAN+rVV10 elastic constants. For those a learned potential proposed how the ions follow a strain.", "known_error": "For about 75 oxides and nitrides, the value at 300 K was a median 1.0 times the measured one, and 0.7 to 1.6 for eight in ten. Such cells' Young's moduli average about a fifth under the measured ones, so the speeds are probably a tenth low.", "longitudinal_and_transverse_speeds_km_per_s": [5.11, 2.93], "at_300_k_w_per_m_k": 0.95, "at_high_temperature_w_per_m_k": 1.1}, "thermodynamics": {"method": "Our harmonic sums over the same r²SCAN+rVV10 modes of our DFT code, at constant volume.", "known_error": "They weren't checked against measurements. They leave out anharmonicity, expansion, the glass transition and the configurational entropy.", "heat_capacity_j_per_g_k": {"100 K": 0.262, "150 K": 0.386, "200 K": 0.483, "250 K": 0.562, "300 K": 0.625, "400 K": 0.719, "500 K": 0.78, "600 K": 0.821}, "vibrational_entropy_at_300_k_j_per_k_and_mole_of_atoms": 17.5, "zero_point_energy_mev_per_atom": 88.6}, "vibrations": {"method": "Our sums over the same harmonic r²SCAN+rVV10 modes and Allen–Feldman diffusivities of our DFT code, with the cells pooled. A participation ratio is 1 where all atoms share a mode's energy equally.", "known_error": "They weren't checked against measurements. In four cells of various glasses, VASP's wavenumbers agreed within about 5 cm⁻¹ (root mean square). So small a cell describes the lowest band poorly, and overstates a localised mode's participation ratio.", "columns": ["per cent of the modes", "their mean diffusivity in mm²/s", "per cent of the conductivity at 300 K", "their mean participation ratio at Γ", "per cent of the infrared intensity at Γ, by the Born charges of every cell"], "by_wavenumber_per_cm": {"0 to 100": [8.8, 0.609, 23.8, 0.24, 0.6], "100 to 200": [16.7, 0.448, 32.0, 0.34, 2.8], "200 to 300": [13.4, 0.334, 17.8, 0.41, 4.1], "300 to 400": [11.7, 0.244, 10.2, 0.4, 5.4], "400 to 500": [11.2, 0.221, 7.7, 0.39, 10.0], "500 to 600": [7.8, 0.168, 3.5, 0.27, 6.2], "600 to 700": [4.3, 0.132, 1.2, 0.24, 3.5], "700 to 800": [4.7, 0.152, 1.2, 0.2, 4.1], "800 to 900": [3.2, 0.065, 0.3, 0.1, 7.7], "900 to 1000": [6.8, 0.139, 0.9, 0.15, 23.1], "1000 to 1100": [7.0, 0.204, 1.1, 0.16, 21.2], "1100 to 1200": [3.8, 0.24, 0.5, 0.11, 10.0], "1200 to 1300": [0.5, 0.1, 0.0, 0.04, 1.2]}}, "dielectric_response": {"method": "Perturbation theory in r²SCAN+rVV10 by our DFT code, on a shifted 2×2×2 mesh, with the ions' part from the harmonic modes at Γ. One soft mode can dominate that part in a cell, so these are medians over every cell.", "known_error": "These weren't themselves checked against measurements. In 356 oxide cells both constants were a median 2% above those of a method in VASP, whose static constant erred by about 25% against measured oxides. That one was 1.6 to 1.8 times too high for five of nine films with much La or Zr, and only 0.4 to 0.6 of the four highest measured constants, those of Nb₂O₅, SrTa₂O₆, LaLuO₃ and a bismuth borate.", "electronic_dielectric_constant": 2.62, "static_dielectric_constant": 6.84, "mean_born_charges_e": {"Na": 1.13, "O": -1.74, "Si": 3.19, "Y": 3.56, "Zn": 1.99}}, "run_times": ["r²SCAN+rVV10 relaxation, perturbation theory with a field and Allen–Feldman sums in our DFT code, 6 runs (99 to 104 atoms): 447 to 1,109 s each on 16 vCPUs (AMD EPYC)."]}